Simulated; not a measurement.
{"formula": "Ti2CrGa", "space_group": "P4/mmm", "property": "relaxed structure and formation energy", "method": {"name": "r²SCAN", "program": "dft", "known_error": "On magnetic metals in our tests, it missed measured formation enthalpies by 0.08 eV per atom and volumes by 2% on average. Its competing phases and elements may have used any of our builds. Put on one zero, their energies agreed within 0.13 meV per atom in nine of ten, but about one magnetic run in fifty ended in another state."}, "notes": ["A learned potential took the relaxation's first steps, and DFT finished it. No distortion of lower symmetry was looked for, except any that an order of spins or orbitals brings, so the crystal may be unstable against one.", "The hull is built from a list of measured and predicted phases of these elements, in the same method. Most of those were relaxed by a learned potential and then loosely by DFT, which in a few left the potential's cell as it was.", "In our tests the cohesive energies of 22 transition metals missed by 0.4 eV per atom on average, and a compound carries its elements' errors in proportion.", "The states at the Fermi level are averaged over about 0.1 eV.", "Our list of phases has no other structure of this formula, so none was compared.", "r²SCAN puts the magnetic metals Cr, Fe and Co too low in energy beside many of their compounds, so one that has been made can seem unstable, most of all where that element is among its competing phases. In our tests, the formation energies of CoSb, Co₂P, Zr₂Co, HfCo₂, FeGe, FeSi and Cr₃Si lay about 0.1 to 0.2 eV per atom above measured ones, but those of Pt's alloys with Cr or Fe (CrPt₃, FePt, FePt₃ and Fe₃Pt) lay about as far below.", "r²SCAN can give a metal moments that are too large, or that the real one lacks, and can choose the wrong order."], "values": {"formation_energy_eV_per_atom": -0.279, "energy_above_hull_meV_per_atom": 66, "cohesive_energy_eV_per_atom": 4.2, "band_gap_eV": 0.0, "states_at_fermi_level_per_eV_per_atom": 0.39, "unenhanced_sommerfeld_coefficient_mJ_per_K2_per_mol_of_atoms": 0.92, "density_g_per_cm3": 6.09, "volume_Å3_per_atom": 14.81, "magnetic_order": "antiferromagnetic", "kind_of_order_is_decided_in_this_method": true, "net_moment_μB_per_formula_unit": 0.0, "dimensions_of_bonding": 3, "is_polar": false, "nearest_neighbours_Å": {"Ti–Cr": 2.62, "Ti–Ga": 2.74}, "neighbours": {"Ti": "4 Cr at 2.62 Å, 4 Ga at 2.74 Å and 6 Ti (1 at 2.78, 4 at 3.14 and 1 at 3.21 Å)", "Cr": "8 Ti at 2.62 Å and 2 Ga at 3.00 Å", "Ga": "8 Ti at 2.74 Å, 2 Cr at 3.00 Å and 4 Ga at 3.14 Å"}, "shortest_distances_of_other_pairs_Å": {"Cr–Cr": 3.14}, "lowest_mixture_of_other_formulas": [{"formula": "Ti2Ga", "space_group": "P6_3/mmc", "share_of_atoms": 0.75, "formation_energy_eV_per_atom": -0.46, "structure_is_from": "the Materials Project"}, {"formula": "Cr", "share_of_atoms": 0.25}], "energy_above_that_mixture_meV_per_atom": 66}, "structure": {"cell": {"a": 3.145, "c": 5.992}, "sites": [["Ti", "2g", 0, 0, 0.2323], ["Cr", "1c", 0.5, 0.5, 0], ["Ga", "1d", 0.5, 0.5, 0.5]], "relaxed_in": "r²SCAN", "before_relaxation": {"source": "a calculated one from the Alexandria database", "space_group": "P4/mmm", "cell": {"a": 3.135, "c": 6.045}, "sites": [["Ti", "2g", 0, 0, 0.2304], ["Cr", "1c", 0.5, 0.5, 0], ["Ga", "1d", 0.5, 0.5, 0.5]]}}, "notes_on_the_results": {"notes": ["The formation energy is relative to ω-Ti (lower in r²SCAN than its usual form), antiferromagnetic bcc Cr and α-Ga."]}, "run_times": {"relaxation_and_ground_state": ["The learned potential PET-OMat, first guess at the structure, which DFT may not use (4 atoms): 13 s on 4 vCPUs (AMD EPYC).", "r²SCAN single point, 11 runs: from 6 s (4 atoms, 150 k-points, spin-polarised) to 27 s (8 atoms, 400 k-points, spin-polarised, light settings) on 4 vCPUs (AMD EPYC), summing to 2.4 min.", "r²SCAN single point, 2 runs (spin-polarised): 14 s (8 atoms, 1,800 k-points) and 15 s (16 atoms, 250 k-points, light settings) on 16 vCPUs (AMD EPYC).", "r²SCAN relaxation, 2 runs (4 atoms, spin-polarised): 19 s (600 k-points, 5 steps) and 22 s (512 k-points, 6 steps) on 4 vCPUs (AMD EPYC).", "r²SCAN relaxation, 5 runs (spin-polarised): from 11 s (8 atoms, 324 k-points, 5 steps) to 20 s (4 atoms, 3,584 k-points, 5 steps) on 16 vCPUs (AMD EPYC), summing to 73 s.", "r²SCAN single point, 7 runs (spin-polarised, light settings): from 19 s (4 atoms, 648 k-points) to 1.9 min (8 atoms, 400 k-points) on 4 vCPUs (AMD EPYC), summing to 5.8 min.", "r²SCAN single point with band energies (8 atoms, 726 k-points, bands at 198 k-points, spin-polarised): 10 s on 16 vCPUs (AMD EPYC).", "Together these used 66 vCPU-minutes."]}}